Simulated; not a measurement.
{"formula": "SrNpVO6", "space_group": "P312", "property": "refractive index and optical absorption", "method": {"name": "r²SCAN by independent particles, moved to HSE06's gap, without excitons, local fields, phonons or spin–orbit coupling", "program": "dft", "known_error": "We have no test on magnets, and in our tests on 54 other crystals with direct gaps over 1.2 eV, it missed the refractive index measured below the gap by 3% on average."}, "notes": ["Spin–orbit coupling, which is left out, splits a partly filled f shell, and may change the gap and this spectrum markedly.", "HSE06 can hold up moments and open a false gap in a compound that is really a metal, as many with one d electron or a mixed valence are.", "The onsets share the error of HSE06's gap. We have no test on such magnets, and in our tests on four magnetic dioxides of actinides HSE06 missed the measured gap by 0.3 eV on average.", "Coordinates of k are in the reciprocal axes of the conventional cell.", "The remaining notes are on the crystal's structure and ground state.", "A partly filled 5f shell has several states in r²SCAN, and a calculation can end in one that is up to 0.1 eV per atom above the lowest, with another gap and another ranking of the magnetic orders.", "The ground state's moments on neptunium are the spins alone, without the orbital moments that spin–orbit coupling brings. The real moments on neptunium, and their order, may be quite different, or they may vanish.", "r²SCAN puts the filled 5f levels of neptunium too high and the empty ones too low, so the real gap may be much wider than r²SCAN's, as it was by 1.5 to 2 eV in our tests of three dioxides.", "r²SCAN can choose the wrong magnetic order, or give one to a crystal that really has none."], "caution": "Some of these results are doubtful; see the notes after them.", "structure": {"cell": {"a": 5.346, "c": 5.286}, "sites": [["Sr", "1a", 0, 0, 0], ["Np", "1d", "1/3", "2/3", 0.5], ["V", "1f", "2/3", "1/3", 0.5], ["O", "6l", 0.3824, 0.0189, 0.298]], "relaxed_in": "r²SCAN", "starting_structure": "a calculated one from the Alexandria database"}, "values": {"refractive_index_at_long_wavelengths": 2.2, "electronic_permittivity": 4.83, "refractive_index_at_589_nm": 2.37, "refractive_index_at_589_nm_by_polarisation": {"across c": 2.54, "along c": 1.98}, "birefringence_at_long_wavelengths": 0.384, "birefringence_at_589_nm": 0.555, "abbe_number": null, "onset_of_direct_absorption_at_1_per_μm_eV": 2.46, "onset_above_band_gap_eV": 0.11, "onset_of_direct_absorption_at_10_per_μm_eV": 2.64, "direct_absorption_at_589_nm_per_μm": 0, "efficiency_of_an_ideal_solar_cell_0.5_μm_thick_by_direct_absorption_percent": 11.9}, "ground_state": {"method": "r²SCAN", "program": "dft", "energy_above_hull_meV_per_atom": 124, "magnetic_order": "ferromagnetic", "kind_of_order_is_decided_in_this_method": false}, "notes_on_the_results": {"notes": ["Every transition is moved up by 1.84 eV, which makes the least direct gap 2.44 eV, as in HSE06. The band gap in HSE06 is 2.36 eV, and without phonons nothing is absorbed between the two.", "The transition across r²SCAN's least direct gap, at a point near k = (0.67, −0.33, 0.43), is weak: its Kane energy 2|p|²/m is 0.01 eV, as a mean over polarisations (0.02 across c and 0.00 along c). No transition at that point up to 3.0 eV higher has a mean Kane energy of 1 eV.", "Some polarisation reaches 1 per μm at 2.45 eV, and at 2.62 eV all of them do, a spread of 0.17 eV. By axis, it is first reached at 2.45 eV across c and 2.62 eV along c.", "Up to 9 eV, the mean ε₂, smoothed by 0.1 eV, has 5 peaks, of which the lowest in energy and the most prominent are 2.1 at 2.7 eV, 3.0 at 3.2 eV, 2.6 at 3.8 eV and 5.3 at 6.1 eV.", "The mean index rises by 0.3603 from 656 to 486 nm, for an Abbe number of 3.8, which doesn't count, since the crystal absorbs at or near those wavelengths.", "Sunlight (AM1.5G) offers 8.1 mA/cm² above the band gap of 2.36 eV, of which a film 500 nm thick on a mirror, with no reflection at its front, absorbs 6.3 by direct transitions. With only the radiative loss of a perfect absorber with that gap, a film's efficiency would be 11.9%. That is as uncertain as the absorption near the edge.", "The shift exceeds the gap that it corrects, so the strength of the absorption near the edge is uncertain. Where that absorption is strong, the index is uncertain too, even at long wavelengths. In a magnet one shift for all transitions is crude, and those within an ion's own shell, which colour many such crystals, are missing. With Np, spin–orbit coupling could lower the edge by anything from almost nothing to about 1.2 eV, and no value from this spectrum is corrected for that. If p, d or f levels of Np form a band edge, spin–orbit coupling mixes them, which can brighten a weak or forbidden transition, though not one that parity forbids, and can shrink the spread between polarisations. r²SCAN misplaces the f levels of Np, so the transitions from or to them are unreliable.", "The remaining notes are on the crystal's structure and ground state.", "The magnetic order is undecided, since the lowest states are too close to rank with confidence.", "The gap depends on the order: in r²SCAN and on the same k-points, another state, with opposed spins and no net moment, has a gap that is 0.10 eV wider."]}, "run_times": {"this_property": ["HSE06 single point with band energies, 2 runs (9 atoms, 4×4×4 k-mesh, bands at 3 k-points, spin-polarised): 68 to 74 s each on 16 vCPUs (Intel Xeon).", "PBEsol+U single point, 2 runs (9 atoms, 3×3×3 k-mesh, spin-polarised): 13 to 14 s each on 4 vCPUs (Intel Xeon).", "PBEsol+U search for the lowest filling of the orbitals (9 atoms, 3×3×3 k-mesh, spin-polarised, light settings): 1.7 min on 4 vCPUs (Intel Xeon).", "r²SCAN single point with independent-particle optics, 2 runs (9 atoms, 392 k-points, spin-polarised): 2.5 min (1 k-point for the optics, 35 empty bands) and 16 min (51 empty bands, k·p interpolation between the k-points) on 4 vCPUs (Intel Xeon).", "Together these used 2.0 vCPU-hours."]}}